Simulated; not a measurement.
{"formula": "Cr5S8", "space_group": "C2/m", "property": "a calculation that gave no result", "of": {"calculation": "magnetocrystalline anisotropy", "settings": {"functional": "r2SCAN", "self-consistent": false}}, "method": {"name": "magnetocrystalline anisotropy, for the crystal as relaxed in r²SCAN", "program": "dft"}, "notes": ["The remaining notes are on the crystal's structure and ground state.", "Without a U, r²SCAN can turn an insulating sulfide or selenide with moments into a metal, as r²SCAN did GaV₄S₈ in our tests, though most such metals had no gap in HSE06 either.", "r²SCAN can give a metal moments that are too large, or that the real one lacks, and can choose the wrong order.", "r²SCAN's large moments on Cr made several metals' volumes over 5% too large in our tests."], "caution": "The crystal's structure or ground state is in some doubt; see the notes after the results.", "structure": {"cell": {"a": 10.974, "b": 6.869, "c": 8.033, "beta": 131.8}, "sites": [["Cr", "2a", 0, 0, 0], ["Cr", "4h", 0, 0.2724, 0.5], ["Cr", "4i", 0.2663, 0, 0.006], ["S", "4i", 0.0207, 0, 0.3224], ["S", "4i", 0.458, 0, 0.6721], ["S", "8j", 0.213, 0.239, 0.1702]], "relaxed_in": "r²SCAN", "starting_structure": "a calculated one from the Materials Project"}, "ground_state": {"method": "r²SCAN", "program": "dft", "energy_above_hull_meV_per_atom": 29, "magnetic_order": "ferrimagnetic", "kind_of_order_is_decided_in_this_method": false}, "notes_on_the_results": {"notes": ["The anisotropy is not settled, since the spins' response to spin–orbit coupling comes out unstable. An unstable response may be the method's fault, or the calculated collinear order may be no minimum.", "The remaining notes are on the crystal's structure and ground state.", "Learned potentials relaxed some other structures of this formula and put them higher, and DFT didn't calculate them, so one may still be lower.", "The magnetic order is undecided, since the lowest states are too close to rank with confidence.", "Against the structure on which the magnetic orders were first compared, the lowest one's relaxation strains the crystal by up to 1.8% and shifts atoms by up to 0.06 Å."]}, "run_times": {"this_calculation": ["r²SCAN single point with force-theorem magnetic anisotropy, stopped by an error, 3 runs (13 atoms, 180 k-points, spin-polarised): 45 s to 2.4 min each on 16 vCPUs, summing to 4.1 min."]}}